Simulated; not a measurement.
{"formula": "AgCu3O2", "space_group": "R-3m", "property": "point defect", "of": {"defect": "Cl on O's site"}, "method": {"name": "HSE06 supercell at one k-point, with the atoms held where r²SCAN left them after a search in PBEsol, and corrected for its size", "program": "VASP 6.6.1, with our DFT code for the band gap and the permittivities, and pydefect 0.10.1 for the correction"}, "notes": ["Charges from +1 to −1 were calculated, in a supercell of 54 atoms whose images lie 9.8 Å apart. There, at one mean-value k-point, away from Γ, VASP relaxed twelve defect structures with PBEsol, and then, with r²SCAN, the best at each charge that the defect held. A relaxation stops, often at its first step in the second functional, once it is predicted to gain under 4 meV more in the first or 8 meV in the second, and that gain is counted. One that runs out of steps may have up to 50 meV left. The size correction (after Kumagai and Oba) uses a static permittivity of 7.6 to 10.5 by axis.", "Only the nearest neighbours are listed, so longer bonds may be left out.", "The remaining notes are on the crystal's structure and ground state.", "r²SCAN binds monovalent Cu in oxides too weakly against divalent Cu and the metal, by about 0.1 eV for each Cu atom in our test against measurement. So it makes Cu₂O unstable against CuO and Cu, though the real one is stable.", "r²SCAN puts Cu's and Ag's filled d levels too high, so such a compound's gap is typically 0.8 to 1.5 eV too narrow, and can close."], "caution": "Some of these results are doubtful; see the notes after them.", "values": {"host_band_gap_eV": 1.95, "stable_charges": [1, 0], "further_charges_may_be_stable": true, "transition_levels": [{"charges": "+1/0", "above_valence_band_eV": 1.1, "below_conduction_band_eV": 0.85}]}, "structure": {"cell": {"a": 5.671, "c": 9.123}, "sites": [["Ag", "3a", 0, 0, 0], ["Cu", "9e", 0.5, 0, 0], ["O", "6c", 0, 0, 0.2457]], "relaxed_in": "r²SCAN", "starting_structure": "a calculated one from the Open Quantum Materials Database"}, "ground_state": {"method": "r²SCAN", "program": "our DFT code", "energy_above_hull_meV_per_atom": 77, "magnetic_order": "none"}, "notes_on_the_results": {"notes": ["VASP then ran HSE06 on three of the defect's structures and on the perfect cell, with the atoms held. Those are the states that were stable in r²SCAN or might become so, and the hybrid hasn't tested any other charge. The valence-band top is the perfect cell's highest level, moved by r²SCAN's step from its k-point to the true top, and the gap of 1.9 eV is HSE06's by our DFT code.", "A charge of −1 isn't counted, since its last carriers may belong to the host, and stay near the defect only in so small a cell. But it may be a real state of the defect.", "As the Fermi level rises through the gap, the defect's charge seems to go from +1 to 0, then −1. (+1/0) lies 1.10 eV above the valence-band top and 0.85 eV below the conduction-band bottom. (0/−1) isn't settled, and came out 1.47 eV above the valence-band top and 0.48 eV below the conduction-band bottom.", "Counting from the valence-band top, the study from r²SCAN's energies, in the same gap, has (+1/0) at 1.07 eV.", "At a charge of +1, it has 3 Cu at 2.19 to 2.28 Å and 1 Ag at 2.54 Å, where O had 3 Cu at 1.82 Å and 1 Ag at 2.24 Å, and 2 Cu atoms have moved 0.9 to 1.0 Å off their sites. At a charge of 0, with one unpaired electron and 54% of the atoms' spin on three Cu and one O, it has 1 Ag at 2.42 Å and 3 Cu at 2.43 Å, where O had 3 Cu at 1.82 Å and 1 Ag at 2.24 Å, and 3 Cu atoms have moved 1.0 Å off their sites. At a charge of −1, it has 1 Ag at 2.37 Å and 3 Cu at 2.63 Å, where O had 3 Cu at 1.82 Å and 1 Ag at 2.24 Å, and lies 0.4 Å off the site, and 3 Cu atoms have moved 1.0 to 1.1 Å off their sites.", "At a charge of −1 the extra electrons spread widely from each of the search's usual starting structures that settled in PBEsol, whose conduction band lies too low. So four distorted starting structures were relaxed again at a k-point where that band lies 0.26 eV higher. The lowest structure that kept those electrons localised gave no such state back at the usual k-point, with its atoms held. A DX centre isn't ruled out.", "The remaining notes are on the crystal's structure and ground state.", "The crystal's relaxation moved far from the starting structure."], "on_the_method": {"known_error": "Twenty donors' levels were 0.13 eV from measured ones on average, but the eight deeper than 0.1 eV were 0.3 off and the worst 1.2."}}, "run_times": {"this_property": ["Our DFT code, r²SCAN single point (6 atoms, 5×5×5 k-mesh): 5 s on 4 vCPUs (Intel Xeon).", "Our DFT code, HSE06 single point with band energies (6 atoms, 175 k-points, bands at 4 k-points): 43 s on 16 vCPUs (AMD EPYC).", "Our DFT code, r²SCAN single point with band energies (6 atoms, 200 k-points, bands at 4 k-points): 5 s on 4 vCPUs (Intel Xeon).", "Our DFT code, r²SCAN DFPT Γ-point phonons, permittivity and Born charges with their ground state (6 atoms, 7×7×7 k-mesh, further k-points of its own for the field's response): 22 s on 16 vCPUs (AMD EPYC).", "pydefect, finite-size charge corrections, 13 runs: 2 to 3 s each on 4 vCPUs, summing to 29 s.", "Its runs, timed or not, include those on the perfect crystal, and the semilocal search for the defect's structures."]}}